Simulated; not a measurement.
{"formula": "FeRuIr2", "space_group": "P4/mmm", "property": "optical response and colour of a metal", "method": {"name": "r²SCAN", "program": "dft", "known_error": "In our tests on 21 metals, its reflectance near 633 nm missed the measured one by 4 percentage points in the median, but by 19 to 28 in copper, TiN and AuAl₂, and in an earlier test by 38 in VN."}, "notes": ["The spectrum is that of independent particles, without local fields or spin–orbit coupling. The free electrons' damping isn't calculated, but taken as 0.1 eV. The transitions between bands are smeared by 0.1 eV, and their lifetimes, which would smooth peaks and dips, are left out.", "A reflectance is a flat surface's at normal incidence, and the colour is that of its mirror reflection in daylight. They and ε are means over polarisations. The film is free-standing and has that mean ε, and the sunlight is AM1.5G. The sphere is far smaller than the wavelength, and a value for a range is a mean over photon energy.", "These are the figures of the magnetic order that is given, and can change much with that order. The plasma energy and colour can be far off if the moments are false.", "The lowest plasmon is taken as the first energy at which ε₁ rises through zero with an ε₂ under 2, or under 5 if that zero is sharp.", "The remaining notes are on the crystal's structure and ground state.", "r²SCAN puts the magnetic metals Cr, Fe and Co too low in energy beside many of their compounds, so one that has been made can seem unstable, most of all where that element is among its competing phases.", "r²SCAN can give a metal moments that are too large, or that the real one lacks, and can choose the wrong order."], "structure": {"cell": {"a": 2.71, "c": 7.373}, "sites": [["Fe", "1a", 0, 0, 0], ["Ru", "1b", 0, 0, 0.5], ["Ir", "2h", 0.5, 0.5, 0.2443]], "relaxed_in": "r²SCAN", "starting_structure": "a calculated one from the Alexandria database"}, "values": {"unscreened_plasma_energy_of_free_electrons_eV": 5.21, "least_unscreened_plasma_energy_over_polarisations_eV": 3.3, "polarisation_of_plasmon_and_onset": "across c", "lowest_plasmon_eV": null, "interband_onset_eV": null, "reflectance_percent": {"450 nm": 70, "550 nm": 72, "633 nm": 71, "650 nm": 71}, "permittivity_at_633_nm": {"ε1": -14, "ε2": 43}, "interband_ε2": {"0.5 eV": 141, "0.75 eV": 111, "1 eV": 107, "1.25 eV": 82, "1.5 eV": 58, "2 eV": 42, "3 eV": 23, "5 eV": 7.8}, "plasmonic_quality_−ε1/ε2_at_633_nm": 0.34, "colour_CIELAB": {"L*": 88, "a*": -1, "b*": 1, "C*": 1}, "sunlight_absorbed_by_an_opaque_piece_percent": 26, "daylight_through_a_10_nm_film_percent": 9, "width_of_hyperbolic_range_eV": 0.0, "absorption_of_a_small_sphere_in_water_um2_per_um3": {"400 to 700 nm": 7.4, "700 to 1350 nm": 2.0}, "mean_interband_ε2_from_800_to_2500_nm": 96}, "ground_state": {"method": "r²SCAN", "program": "dft", "energy_above_hull_meV_per_atom": 47, "magnetic_order": "antiferromagnetic"}, "notes_on_the_results": {"notes": ["The free electrons' plasma energy is 5.21 eV (5.9 across c and 3.3 along c). The plasmon is given for light polarised across c, where the crystal conducts best. That polarisation's ε₁ first rises through zero at 9.99 eV, but with an ε₂ of 3.0 that is too damped to count as a plasmon. With such a loss a zero counts only if its width is under a fifth of its energy, and this one's width is 5.92 eV. That polarisation has no plasmon up to 24 eV.", "For light polarised across c, the ε₂ of the transitions between bands is already over 1 at 0.3 eV, the lowest energy that is looked at, so no onset is given.", "At 633 nm, depending on the polarisation, it reflects 70% across c and 75% along c, a contrast of 5 points.", "The absorption of a small sphere of it in water has no strong, clear peak between 0.5 and 5 eV, but rises to 50 μm² per μm³ by 5 eV. The sphere's plasmon needs ε₁ near −3.5 and a small ε₂.", "From 0.3 eV, the lowest energy that is looked at, to 1.10 eV, ε₁ is negative for one polarisation and positive for another. But to count as hyperbolic it has to be larger in size than ε₂ in both, and no such range is 0.05 eV wide. Within that stretch it comes nearest at 0.64 eV, where ε is −59 + 125i across c and 57 + 125i along c."]}, "run_times": {"this_property": ["r²SCAN single point with independent-particle optics (8 atoms, 800 k-points, 400-point k-mesh for the optics, 144 bands, k·p interpolation between the k-points, spin-polarised): 3.5 min on 4 vCPUs (AMD EPYC)."]}}